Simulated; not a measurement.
{"material": "P6₃/mmc La(0001) on Pnma Cr₃C₂(001)", "family": "joints between two conductors", "design": {"substrate": "Cr3C2", "film": "La", "fit": 1}, "method": "One abrupt interface between two stoichiometric slabs in vacuum, at 0 K, with the film strained to the substrate. Indices are on the axes of each space group's standard setting. Each crystal was relaxed beforehand in r²SCAN+rVV10 in VASP. The learned potential PET-MAD ranked its faces and endings, and with D3 chose the arrangement, and but for magnetic metals and some other magnets set the film's thinning and inner displacements and each slab's far face, which DFT holds as they are. r²SCAN+rVV10 in our DFT code (PAW, 480 eV, dipole correction) relaxed up to 6 Å on each side of the interface, and the same atoms of each slab alone, for up to three pairs of endings. The values are those of the pair with the highest work of separation less the cost of its two cuts, which is the potential's less what the bare slabs gain in DFT.", "check_against_measurements": {"summary": "The works were compared with published values for 30 pairs. The 6 pairs of solid elements, whose values rest on estimated surface energies, were 0.27 J/m² off (root mean square), but the 24 of a metal on a carbide, nitride or boride, mostly measured as liquid drops and then raised by 28% (the median by which the solid metals' calculated surface energies exceed their liquids' measured surface tensions), were 1.3 J/m² too high on average, and their differences hardly beat predicting none (1.15 against 1.26 J/m²). The work functions of 41 faces, nearly all of elements, were 0.31 eV off, and 0.11 eV too low on average. Works between other compounds, and the distance, are unchecked. About a fifth of the library was added after this comparison: most of its magnets, ordered alloys and semimetals, every crystal of over 24 atoms, and those with Pr, Nd or a noble gas.", "properties": {"work of separation": {"bar": "missed, with an error in a change of 1.18 J/m², against a bar of 0.45 and 1.44 for predicting no change", "least_change_taken_as_resolved": "1.45 J/m²"}, "contact potential": {"bar": "missed, with an error in a change of 0.41 eV, against a bar of 0.30 and 0.82 for predicting no change", "least_change_taken_as_resolved": "0.45 eV"}}}, "warnings": ["Cr₃C₂ is taken to have no magnetic order, and so has no spin here, whether or not r²SCAN would give it a moment.", "Nothing tests how far the two crystals would react in time, or whether this interface could be grown. Other faces, endings or oxygen contents can give very different values."], "substrate": {"formula": "Cr3C2", "space_group": "Pnma", "lattice_lengths_A": [5.432, 2.79, 11.383], "face": "(001)", "cells_in_the_ending": 1, "outer_planes_before_relaxing": "Cr, CrC at 0.4 Å, CrC at 1.8 Å, Cr at 2.2 Å", "on_the_relaxed_bare_face": "each element's outermost atom lies at a depth of 0.0 Å for Cr and 0.4 Å for C", "bare_work_function_eV": 4.78}, "film": {"formula": "La", "space_group": "P6_3/mmc", "lattice_lengths_A": [3.75, 3.75, 11.956], "face": "(0001)", "cells_in_the_ending": 1, "outer_planes_before_relaxing": "La, La at 3.0 Å", "note": "The lattice lengths are the unstrained crystal's, and the bare levels the strained film's.", "bare_work_function_eV": 3.35}, "fit": "6 cells of La(0001) on 5 of Cr₃C₂(001), with [11-20] along [120], in 75.8 Å² and 124 atoms; the film is strained by +4.2% and −0.5% in the plane and −1.9% along its normal", "values": {"work_of_separation_J_per_m2": 2.94, "shortest_distance_across_A": 2.42, "contact_potential_eV": -1.44}, "standard_errors": {}, "definitions": {"work_of_separation_J_per_m2": "The energy to part the interface into two relaxed slabs, with the film still strained.", "shortest_distance_across_A": "The shortest distance between an atom of the substrate and one of the film.", "contact_potential_eV": "The film's work function less the substrate's, on the bare faces that join."}, "search": ["the learned potential PET-MAD, with D3's dispersion, relaxed 32 placings of 2 pairs of endings, and has a work of separation of 3.09 J/m² for this one", "Cr₃C₂ ends, before relaxing and in one cell of its face, in Cr, CrC at 0.4 Å, CrC at 1.8 Å, Cr at 2.2 Å", "La ends, before relaxing and in one cell of its face, in La, La at 3.0 Å"], "other_endings": ["in the same DFT with Cr₃C₂ ending in CrC, CrC at 0.9 Å, Cr at 2.3 Å, CrC at 2.7 Å, which ranks 0.23 J/m² behind: contact potential −0.94 eV and work of separation 2.69 J/m², with a bare work function of 4.28 eV for Cr₃C₂ and La–C nearest across (its joined cell's furthest atom, of La, moved 0.78 Å)"], "bonding": "shortest distance across 2.42 Å (La–Cr, the film's atom first); contacts within 1.17 times their covalent radii and 0.7 Å of both atoms' shortest: La–Cr 18.5 per nm² at 2.42–3.53 Å, La–C 7.9 per nm² at 2.61–3.21 Å", "structure": {"cell_A": [[-5.58, 5.432, 0.0], [-8.369, -5.432, 0.0], [0.0, 0.0, 34.56]], "symbols": "C Cr Cr C Cr Cr C C Cr Cr C Cr Cr C Cr Cr C C Cr Cr C Cr Cr C Cr Cr C C Cr Cr C Cr Cr C Cr Cr C C Cr Cr C Cr Cr C Cr Cr C C Cr Cr C Cr Cr C Cr Cr C C Cr Cr C Cr Cr C Cr Cr C C Cr Cr C Cr Cr C Cr Cr C C Cr Cr C Cr Cr C Cr Cr C C Cr Cr C Cr Cr C Cr Cr C C Cr Cr La La La La La La La La La La La La La La La La La La La La La La La La", "substrate_atoms": 100, "positions_from_the_learned_potential_A": [[-9.07, 3.15, 6.94], [-10.47, 1.8, 7.1], [-4.88, -1.04, 7.48], [-9.07, 0.46, 7.67], [-9.07, 2.8, 9.03], [-10.46, 0.76, 9.25], [-4.88, -1.24, 9.47], [-9.07, 1.32, 10.61], [-3.49, -0.7, 10.83], [-4.88, -2.77, 11.21], [-4.88, -0.55, 12.35], [-9.07, 1.01, 12.63], [-3.48, -1.75, 13.14], [-10.47, 2.15, 13.44], [-4.87, -0.03, 14.55], [-9.05, 2.01, 15.0], [-3.44, -1.42, 15.13], [-10.49, 1.44, 16.31], [-4.87, -1.95, 16.34], [-9.13, 0.08, 16.77], [-6.28, 3.15, 6.94], [-7.68, 1.8, 7.1], [-2.1, -1.04, 7.48], [-6.28, 0.46, 7.67], [-6.28, 2.8, 9.03], [-7.67, 0.76, 9.25], [-2.09, -1.24, 9.47], [-6.28, 1.32, 10.61], [-6.28, 4.73, 10.83], [-7.67, 2.66, 11.21], [-2.09, -0.56, 12.35], [-6.27, 1.02, 12.63], [-6.27, 3.7, 13.17], [-7.66, 2.15, 13.44], [-2.08, -0.06, 14.54], [-6.27, 2.03, 15.02], [-6.28, 4.01, 15.2], [-7.66, 1.36, 16.3], [-7.7, 3.42, 16.49], [-6.2, 0.07, 16.67], [-3.49, 3.15, 6.94], [-4.89, 1.8, 7.1], [-4.88, 4.4, 7.48], [-3.49, 0.46, 7.67], [-3.49, 2.8, 9.03], [-4.89, 0.76, 9.25], [-4.88, 4.19, 9.47], [-3.49, 1.32, 10.61], [-11.86, -0.7, 10.83], [-4.88, 2.66, 11.21], [-13.25, -0.56, 12.36], [-3.48, 1.03, 12.64], [-11.86, -1.73, 13.18], [-4.87, 2.15, 13.48], [-13.26, -0.04, 14.58], [-3.44, 2.04, 15.08], [-11.86, -1.38, 15.21], [-4.85, 1.43, 16.3], [-4.89, 3.51, 16.51], [-3.4, 0.01, 16.62], [-9.07, -2.28, 6.94], [-2.1, 1.8, 7.1], [-10.46, -1.04, 7.48], [-0.7, 0.46, 7.67], [-9.07, -2.63, 9.03], [-2.1, 0.76, 9.25], [-10.46, -1.24, 9.47], [-9.07, -4.11, 10.61], [-9.07, -0.7, 10.83], [-10.46, -2.77, 11.21], [-10.47, -0.57, 12.36], [-9.07, -4.41, 12.64], [-9.08, -1.73, 13.18], [-10.46, -3.29, 13.51], [-10.47, -0.02, 14.6], [-9.1, -3.38, 15.08], [-9.09, -1.38, 15.22], [-2.08, 1.53, 16.54], [-10.49, -1.88, 16.53], [-0.72, 0.04, 16.65], [-6.28, -2.28, 6.94], [-7.68, -3.63, 7.1], [-7.67, -1.04, 7.48], [-11.86, 0.46, 7.67], [-6.28, -2.63, 9.03], [-7.67, -4.67, 9.25], [-7.67, -1.24, 9.47], [-11.86, 1.32, 10.61], [-6.28, -0.7, 10.83], [-7.67, -2.77, 11.21], [-7.68, -0.56, 12.36], [-11.86, 1.01, 12.63], [-6.28, -1.73, 13.15], [-7.69, -3.28, 13.47], [-7.69, -0.03, 14.59], [-6.31, -3.39, 15.0], [-6.29, -1.38, 15.13], [-7.71, -3.95, 16.35], [-7.62, -1.89, 16.46], [-11.93, 0.12, 16.73], [-9.4, -3.65, 27.62], [-7.82, -2.16, 24.89], [-7.19, -4.55, 21.83], [-8.72, -3.15, 18.7], [-4.75, 0.88, 27.62], [-3.17, 2.37, 24.89], [-2.6, -0.03, 21.8], [-3.87, 1.64, 18.73], [-8.47, -0.03, 27.62], [-6.89, 1.46, 24.89], [-6.27, -0.9, 21.78], [-7.56, 0.6, 19.1], [-12.19, -0.93, 27.62], [-10.61, 0.56, 24.89], [-9.92, -1.82, 22.0], [-11.41, -0.47, 19.38], [-7.54, 3.59, 27.62], [-5.96, 5.09, 24.89], [-5.41, 2.8, 21.75], [-6.78, 4.22, 19.24], [-5.68, -2.74, 27.62], [-4.1, -1.25, 24.89], [-9.09, 1.86, 21.85], [-4.92, -2.45, 18.75]], "relaxed_positions_A": [[-9.07, 3.15, 6.94], [-10.47, 1.8, 7.1], [-4.88, -1.04, 7.48], [-9.07, 0.46, 7.67], [-9.07, 2.8, 9.03], [-10.46, 0.76, 9.25], [-4.88, -1.24, 9.47], [-9.07, 1.32, 10.61], [-3.49, -0.7, 10.83], [-4.88, -2.77, 11.21], [-4.88, -0.54, 12.34], [-9.07, 1.01, 12.62], [-3.48, -1.7, 13.16], [-10.47, 2.17, 13.44], [-4.86, 0.0, 14.56], [-9.07, 2.03, 14.95], [-3.46, -1.42, 15.15], [-10.5, 1.42, 16.27], [-4.88, -1.95, 16.39], [-9.11, 0.13, 16.73], [-6.28, 3.15, 6.94], [-7.68, 1.8, 7.1], [-2.1, -1.04, 7.48], [-6.28, 0.46, 7.67], [-6.28, 2.8, 9.03], [-7.67, 0.76, 9.25], [-2.09, -1.24, 9.47], [-6.28, 1.32, 10.61], [-6.28, 4.73, 10.83], [-7.67, 2.66, 11.21], [-2.09, -0.54, 12.34], [-6.27, 1.02, 12.63], [-6.28, 3.73, 13.17], [-7.67, 2.17, 13.43], [-2.08, -0.04, 14.57], [-6.26, 2.05, 14.97], [-6.29, 4.01, 15.2], [-7.67, 1.35, 16.23], [-7.69, 3.4, 16.52], [-6.23, 0.12, 16.68], [-3.49, 3.15, 6.94], [-4.89, 1.8, 7.1], [-4.88, 4.4, 7.48], [-3.49, 0.46, 7.67], [-3.49, 2.8, 9.03], [-4.89, 0.76, 9.25], [-4.88, 4.19, 9.47], [-3.49, 1.32, 10.61], [-11.86, -0.7, 10.83], [-4.88, 2.66, 11.21], [-13.25, -0.54, 12.35], [-3.48, 1.02, 12.64], [-11.86, -1.71, 13.18], [-4.87, 2.17, 13.47], [-13.26, -0.02, 14.6], [-3.44, 2.07, 15.06], [-11.87, -1.36, 15.22], [-4.84, 1.4, 16.27], [-4.9, 3.49, 16.51], [-3.4, 0.01, 16.59], [-9.07, -2.28, 6.94], [-2.1, 1.8, 7.1], [-10.46, -1.04, 7.48], [-0.7, 0.46, 7.67], [-9.07, -2.63, 9.03], [-2.1, 0.76, 9.25], [-10.46, -1.24, 9.47], [-9.07, -4.11, 10.61], [-9.07, -0.7, 10.83], [-10.46, -2.77, 11.21], [-10.47, -0.55, 12.35], [-9.07, -4.41, 12.64], [-9.08, -1.71, 13.17], [-10.46, -3.28, 13.51], [-10.48, -0.01, 14.58], [-9.09, -3.35, 15.07], [-9.08, -1.35, 15.2], [-2.08, 1.54, 16.53], [-10.47, -1.84, 16.54], [-0.75, 0.03, 16.64], [-6.28, -2.28, 6.94], [-7.68, -3.63, 7.1], [-7.67, -1.04, 7.48], [-11.86, 0.46, 7.67], [-6.28, -2.63, 9.03], [-7.67, -4.67, 9.25], [-7.67, -1.24, 9.47], [-11.86, 1.32, 10.61], [-6.28, -0.7, 10.83], [-7.67, -2.77, 11.21], [-7.68, -0.55, 12.35], [-11.86, 1.01, 12.63], [-6.27, -1.7, 13.16], [-7.69, -3.26, 13.47], [-7.69, -0.01, 14.56], [-6.31, -3.37, 14.97], [-6.28, -1.35, 15.15], [-7.71, -4.0, 16.3], [-7.64, -1.87, 16.45], [-11.92, 0.13, 16.71], [-9.46, -4.06, 27.81], [-7.88, -2.56, 25.08], [-7.2, -4.58, 22.06], [-8.64, -3.15, 18.62], [-4.81, 0.47, 27.81], [-3.23, 1.96, 25.08], [-2.59, -0.03, 22.0], [-3.83, 1.6, 18.67], [-8.53, -0.43, 27.81], [-6.95, 1.06, 25.08], [-6.1, -1.07, 22.09], [-7.56, 0.39, 19.28], [-12.25, -1.34, 27.81], [-10.67, 0.15, 25.08], [-9.84, -1.95, 22.1], [-11.3, -0.48, 19.43], [-7.6, 3.19, 27.81], [-6.02, 4.68, 25.08], [-5.32, 2.7, 22.02], [-6.73, 4.16, 19.27], [-5.74, -3.15, 27.81], [-4.16, -1.66, 25.08], [-9.01, 1.75, 22.11], [-4.82, -2.49, 18.75]], "largest_force_eV_per_A": 0.066}, "run_times": ["structure search with the learned potential PET-MAD and D3 (124 atoms): 217 s on 16 vCPUs (AMD EPYC).", "r²SCAN+rVV10 relaxation of a slab in our DFT code, 3 runs (100 to 124 atoms): 63 to 656 s each on 16 vCPUs (AMD EPYC, Intel Xeon).", "r²SCAN+rVV10 single point of a slab in our DFT code, 3 runs (100 to 124 atoms): 52 to 285 s each on 16 vCPUs (AMD EPYC, Intel Xeon).", "r²SCAN+rVV10 relaxation of a slab in our DFT code, 3 runs (24 to 124 atoms): 198 to 3,722 s each on 16 vCPUs (Intel Xeon).", "r²SCAN+rVV10 single point of a slab in our DFT code, 2 runs (24 to 124 atoms): 76 to 1,234 s each on 16 vCPUs (Intel Xeon)."]}